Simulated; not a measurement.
{"formula": "Hg6Si2O7", "space_group": "C2/m", "property": "phonon spectrum", "method": {"name": "harmonic phonons by finite displacements in r²SCAN", "program": "The DFT code for the forces and phonopy 4.13 for the interpolation, with our own scripts for the force constants and sums", "known_error": "In our tests of r²SCAN on insulators without moments, the highest optical frequency at Γ, without any longitudinal shift, was typically 1.3% from the measured one (91 crystals) and the entropy at 298 K 1.2% (62), with nine in ten within about 6 and 4%, but one soft polar mode was 30% too low."}, "notes": ["The force constants are from frozen waves at 6 distinct wavevectors, on a superlattice that is at least 12 Å across.", "The LO–TO splitting is from Born charges and ε∞ found by perturbation theory with r²SCAN.", "The optical frequencies at Γ are without the shift of the longitudinal modes.", "The sums over the modes are given whether or not the crystal survives to each temperature, and leave out anharmonicity and thermal expansion.", "An instability between the calculated wavevectors could be missed, as could a weak one to a uniform strain.", "The Debye temperature is that of a Debye spectrum with the same mean frequency, and can lie far from the usual one, which rests on the sound waves.", "The dispersion's lines are in the reciprocal axes of the conventional cell, and run from Γ up to the wave that doubles the primitive cell. A point with * is interpolated, which is least sure for the lowest branches, and can make a real mode imaginary. At ζ = 0 the longitudinal modes have their shift for that direction.", "Wavevectors q are in the reciprocal axes of the conventional cell.", "The values leave out spin–orbit coupling.", "The remaining notes are on the crystal's structure and ground state.", "The gap in r²SCAN is typically 20 to 30% too narrow, by our tests."], "values": {"has_imaginary_modes": false, "highest_frequency_cm-1": 1143, "optical_frequencies_at_gamma_cm-1": [44, 45, 48, 52, 52, 53, 57, 59, 60, 71, 73, 85, 106, 106, 136, 145, 177, 192, 195, 196, 198, 227, 257, 274, 370, 390, 390, 404, 431, 469, 479, 486, 499, 501, 637, 802, 848, 858, 870, 890, 902, 1120], "highest_longitudinal_frequency_at_gamma_cm-1": 1143, "frequencies_at_zone_boundary_cm-1": {"q = (1, 0, 1/2)": [13, 33, 35, 36, 40, 42, 46, 54, 55, 58, 63, 64, 66, 67, 98, 108, 112, 135, 162, 169, 181, 188, 194, 222, 223, 238, 293, 368, 378, 384, 407, 440, 464, 478, 486, 490, 529, 634, 813, 840, 865, 881, 904, 916, 1125], "q = (0, 0, 1/2)": [28, 34, 39, 42, 44, 44, 50, 51, 57, 60, 61, 64, 72, 74, 79, 96, 107, 161, 162, 172, 180, 187, 192, 194, 231, 232, 292, 368, 387, 390, 431, 439, 469, 476, 490, 493, 510, 635, 808, 847, 870, 890, 896, 908, 1124], "q = (1/2, 1/2, 1/2)": [29, 30, 34, 39, 45, 47, 51, 53, 58, 59, 65, 68, 74, 75, 86, 113, 137, 148, 152, 155, 165, 187, 195, 210, 242, 244, 285, 370, 374, 400, 405, 442, 464, 478, 488, 499, 511, 634, 814, 845, 852, 882, 905, 919, 1123], "q = (1/2, 1/2, 0)": [33, 34, 38, 39, 46, 49, 53, 54, 54, 58, 62, 63, 75, 78, 90, 124, 129, 147, 162, 171, 174, 183, 184, 195, 230, 249, 300, 367, 373, 398, 404, 438, 470, 473, 488, 498, 527, 634, 812, 846, 866, 896, 897, 900, 1129], "q = (1, 0, 0)": [33, 34, 35, 40, 40, 41, 43, 49, 55, 60, 63, 65, 68, 73, 87, 107, 131, 158, 161, 166, 182, 185, 185, 203, 225, 238, 282, 367, 375, 385, 413, 460, 473, 488, 489, 492, 496, 634, 814, 853, 865, 875, 900, 917, 1127]}, "dispersion_cm-1": {"(ζ, 0, 0)": {"ζ = 0": [0, 0, 0, 44, 45, 48, 52, 52, 53, 57, 59, 60, 71, 73, 85, 106, 106, 136, 145, 177, 192, 195, 196, 198, 227, 257, 298, 370, 390, 390, 404, 431, 469, 479, 498, 501, 541, 637, 827, 848, 859, 870, 890, 902, 1143], "ζ = 1/2*": [21, 21, 36, 43, 47, 49, 51, 52, 54, 61, 67, 68, 69, 80, 88, 104, 121, 124, 165, 171, 183, 183, 186, 192, 237, 242, 301, 368, 383, 387, 410, 444, 466, 476, 495, 497, 526, 636, 825, 848, 867, 868, 898, 905, 1135], "ζ = 1": [33, 34, 35, 40, 40, 41, 43, 49, 55, 60, 63, 65, 68, 73, 87, 107, 131, 158, 161, 166, 182, 185, 185, 203, 225, 238, 282, 367, 375, 385, 413, 460, 473, 488, 489, 492, 496, 634, 814, 853, 865, 875, 900, 917, 1127]}, "(0, ζ, 0)": {"ζ = 0": [0, 0, 0, 45, 45, 48, 52, 52, 54, 57, 59, 60, 71, 73, 85, 106, 136, 143, 145, 177, 195, 196, 198, 200, 227, 261, 274, 370, 390, 396, 404, 431, 469, 479, 486, 499, 514, 637, 802, 848, 858, 890, 902, 922, 1120], "ζ = 1/2*": [25, 33, 42, 43, 45, 47, 51, 52, 56, 58, 59, 60, 61, 71, 89, 131, 132, 151, 155, 174, 182, 188, 190, 204, 231, 245, 278, 369, 374, 396, 406, 448, 467, 474, 486, 499, 517, 636, 808, 857, 857, 880, 900, 921, 1124], "ζ = 1": [33, 34, 35, 40, 40, 41, 43, 49, 55, 60, 63, 65, 68, 73, 87, 107, 131, 158, 161, 166, 182, 185, 185, 203, 225, 238, 282, 367, 375, 385, 413, 460, 473, 488, 489, 492, 496, 634, 814, 853, 865, 875, 900, 917, 1127]}, "(0, 0, ζ)": {"ζ = 0": [0, 0, 0, 44, 45, 48, 52, 53, 53, 57, 60, 60, 71, 73, 85, 106, 106, 145, 167, 177, 192, 195, 196, 198, 228, 257, 279, 373, 390, 390, 404, 431, 469, 479, 491, 501, 513, 637, 802, 848, 870, 890, 902, 902, 1124], "ζ = 1/4*": [19, 25, 39, 39, 41, 45, 48, 53, 57, 58, 61, 64, 68, 73, 79, 89, 116, 162, 162, 179, 180, 181, 192, 203, 231, 245, 286, 371, 386, 390, 420, 435, 468, 477, 491, 498, 511, 636, 805, 848, 870, 890, 898, 906, 1124], "ζ = 1/2": [28, 34, 39, 42, 44, 44, 50, 51, 57, 60, 61, 64, 72, 74, 79, 96, 107, 161, 162, 172, 180, 187, 192, 194, 231, 232, 292, 368, 387, 390, 431, 439, 469, 476, 490, 493, 510, 635, 808, 847, 870, 890, 896, 908, 1124]}}, "density_of_states": {"bin_width_cm-1": 100, "percent_of_modes": [34, 18, 8, 7, 13, 3, 2, 0, 10, 4, 0, 2]}, "mean_frequency_cm-1": 321, "mean_frequency_by_element_cm-1": {"Hg": 83, "Si": 566, "O": 455}, "debye_temperature_of_the_mean_frequency_K": 616, "widest_gap_cm-1": 198, "branch_groups": [{"branches": 26, "range_cm-1": [0, 261], "kinetic_energy_percent": {"Hg": 68, "O": 28}}, {"branches": 1, "range_cm-1": [274, 302], "kinetic_energy_percent": {"Si": 45, "O": 36, "Hg": 20}}, {"branches": 10, "range_cm-1": [367, 541], "kinetic_energy_percent": {"O": 83, "Si": 14}}, {"branches": 1, "range_cm-1": [633, 637], "kinetic_energy_percent": {"Si": 57, "O": 43}}, {"branches": 1, "range_cm-1": [802, 829], "kinetic_energy_percent": {"O": 86, "Si": 14}}, {"branches": 5, "range_cm-1": [840, 922], "kinetic_energy_percent": {"O": 60, "Si": 40}}, {"branches": 1, "range_cm-1": [1120, 1143], "kinetic_energy_percent": {"O": 84, "Si": 16}}], "zero_point_energy_meV_per_atom": 59.7, "vibrational_free_energy_meV_per_atom": {"50 K": 58, "100 K": 53, "200 K": 34, "298 K": 6, "600 K": -115, "1000 K": -331}, "vibrational_entropy_J_per_K_mol_atoms": {"50 K": 6.4, "100 K": 13.3, "200 K": 23.4, "298 K": 30.6, "600 K": 45.6, "1000 K": 57.7}, "isochoric_heat_capacity_J_per_K_mol_atoms": {"50 K": 8.0, "100 K": 12.1, "200 K": 16.8, "298 K": 19.5, "600 K": 23.0, "1000 K": 24.2}, "isochoric_specific_heat_at_298_K_J_per_g_K": 0.214, "mean_on_site_force_constant_N_per_m": {"Hg": 141, "Si": 676, "O": 271}, "rms_displacement_along_one_axis_at_298_K_Å": {"Hg": 0.126, "Si": 0.094, "O": 0.126}, "rms_displacement_along_one_axis_at_0_K_Å": {"Hg": 0.039, "Si": 0.043, "O": 0.063}, "rms_displacement_by_axis_at_298_K_Å": {"Hg": {"a": 0.088, "b": 0.149, "c": 0.137}, "Si": {"a": 0.068, "b": 0.108, "c": 0.103}, "O": {"a": 0.093, "b": 0.143, "c": 0.137}}}, "structure": {"cell": {"a": 11.818, "b": 7.634, "c": 6.1, "beta": 111.57}, "sites": [["Hg", "4i", 0.3853, 0, 0.9528], ["Hg", "8j", 0.116, 0.26, 0.5831], ["Si", "4i", 0.1474, 0, 0.1031], ["O", "2a", 0, 0, 0], ["O", "4i", 0.1944, 0, 0.8805], ["O", "8j", 0.1937, 0.1766, 0.262]], "relaxed_in": "r²SCAN", "starting_structure": "a measured one from the Crystallography Open Database"}, "ground_state": {"method": "r²SCAN", "program": "dft", "energy_above_hull_meV_per_atom": 0, "magnetic_order": "none"}, "notes_on_the_results": {"notes": ["The zone's boundary is listed only where a wave doubles the cell. The softest mode there has 91% of its kinetic energy on Hg."]}, "run_times": {"this_property": ["r²SCAN single point (15 atoms, 96 k-points): 25 s on 4 vCPUs (AMD EPYC).", "r²SCAN single point, 118 runs: from 10 s (15 atoms, 96 k-points) to 39 s (30 atoms, 48 k-points) on 16 vCPUs (AMD EPYC), summing to 46 min.", "r²SCAN DFPT permittivity and Born charges with their ground state (15 atoms, 60 k-points, further k-points of its own for the field's response): 83 s on 4 vCPUs (Intel Xeon).", "phonopy, phonon spectrum and thermal properties from given force constants (15 atoms): 5 s on 4 vCPUs (AMD EPYC).", "phonopy, phonon density of states from given force constants (15 atoms): 3 s on 4 vCPUs (AMD EPYC).", "phonopy, phonon dispersion from given force constants (15 atoms): 2 s on 4 vCPUs (AMD EPYC).", "Together these used 13 vCPU-hours."]}}